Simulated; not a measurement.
{"formula": "Na2NbBr6", "space_group": "R-3", "property": "magnetic ground state among collinear orders", "method": {"name": "r²SCAN+rVV10", "program": "dft", "known_error": "On insulators without a U in our tests, it told rightly whether a magnet has a net moment or is an antiferromagnet in 124 of 135, missed measured ordered moments by 0.4 μB on average, and gave an order to 9 of 22 that really have none. Its competing phases and elements may have used any of our builds. Put on one zero, their energies agreed within 0.13 meV per atom in nine of ten, but about one magnetic run in fifty ended in another state."}, "notes": ["The moments are spins alone, and a site's is that within a sphere whose radius is about 0.4 of its atom's shortest bond. That holds only a third to three quarters of a 4d or 5d ion's spin.", "Without a U, the gap in r²SCAN+rVV10 of a compound with moments on an open d shell can be several times too narrow."], "caution": "Some of these results are doubtful; see the notes after them.", "structure": {"cell": {"a": 7.058, "c": 18.292}, "sites": [["Na", "6c", 0, 0, 0.2003], ["Nb", "3a", 0, 0, 0], ["Br", "18f", 0.0112, 0.3946, 0.7473]], "relaxed_in": "r²SCAN+rVV10", "starting_structure": "a calculated one from the Alexandria database"}, "values": {"magnetic_order": "ferromagnetic", "kind_of_order_is_decided_in_this_method": true, "net_moment_μB_per_formula_unit": 1.0, "magnetisation_T": 0.044, "site_moments_μB": {"Nb": 0.7}, "list_of_orders": [{"order": "parallel spins", "energy_meV_per_magnetic_atom": 0}, {"order": "spins opposed in none of the Nb–Nb pairs at 7.06 Å and half at 7.33 Å", "energy_meV_per_magnetic_atom": 3.5}, {"order": "spins opposed in 2/3 of the Nb–Nb pairs at 7.06 Å and 1/3 at 7.33 Å", "energy_meV_per_magnetic_atom": 4.5}, {"order": "spins opposed in 2/3 of the Nb–Nb pairs at 7.06 Å and 2/3 at 7.33 Å", "energy_meV_per_magnetic_atom": 6.7}]}, "ground_state": {"method": "r²SCAN+rVV10", "program": "dft", "energy_above_hull_meV_per_atom": 50}, "notes_on_the_results": {"notes": ["By their coarse meshes of k-points, the list's energies can be several meV off.", "This is the lowest state found from six collinear starts. The list's distances and energies, per Nb, are from rougher runs with fewer k-points, on the structure relaxed from parallel spins. With the full k-points, and relaxed only where that promised a gain, the best other state of short period (spins opposed in 2/3 of the pairs at 7.06 Å and 1/3 at 7.33 Å) lies 4.4 meV per Nb higher. An order that turns over less often, as with two layers up and two down, or unevenly, as with one spin in four, lies closer to parallel spins, at +3.5 meV per Nb with the full k-points, but isn't counted as the best other state. The list leaves out further states, from +7.1 up."]}}